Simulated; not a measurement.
{"formula": "CrUSe4", "space_group": "P2/m", "property": "one free layer's structure and bands, and the energy to peel it off the crystal", "method": {"name": "r²SCAN+rVV10, with HSE06 for the gap that is marked so", "program": "dft", "known_error": "Layers with moments or a Hubbard U are all but untested against measurement, and in our tests of r²SCAN+rVV10 on others its exfoliation energies lay within the wide scatter of measurements for three crystals and 35% under the one measurement for a fourth, the gaps of 11 monolayers were on average a fifth narrower than tunnelling spectra give on a substrate (which itself narrows them), and the ionisation energies of three dichalcogenides were within 0.15 eV of the usual values on a substrate, so that with the narrow gaps their affinities came out 0.4 to 0.6 eV too large, while wide-gap BN's ionisation energy was 1.5 eV too small. Those tests were all without HSE06."}, "notes": ["X lies along the layer's a, and Y along its b.", "The f electrons may fill other orbitals in each run in HSE06 or with spin–orbit coupling, which isn't checked, so those gaps are less sure.", "The layer's other figures leave out spin–orbit coupling.", "The free layer keeps the order of spins that it has within the crystal, though the crystal as a whole is antiferromagnetic, and no other was tried.", "The shortest contact between the crystal's layers is Se–Se.", "The layer was relaxed with about 14 Å of vacuum between its images, keeping its symmetry, and wasn't tested for distortions or unstable vibrations. Its cell is converged to about 0.3% by its stress, with any steps made between relaxations in fixed cells.", "The space group and the ground state are the bulk crystal's, as are the sizes of the errors in the later notes, though their warnings about the method hold for the layer too.", "The remaining notes are on the crystal's structure and ground state.", "A partly filled 5f shell has several states in r²SCAN, and a calculation can end in one that is up to 0.1 eV per atom above the lowest, with another gap and another ranking of the magnetic orders.", "The ground state's moments on uranium are the spins alone, without the orbital moments that spin–orbit coupling brings. The real moments on uranium, and their order, may be quite different, or they may vanish.", "r²SCAN puts the filled 5f levels of uranium too high and the empty ones too low, so the real gap may be much wider than r²SCAN's.", "With spin–orbit coupling a gap in r²SCAN+rVV10 is usually too narrow, so it needn't be nearer the real one than the gap without.", "r²SCAN+rVV10 can choose the wrong magnetic order, or give one to a crystal that really has none."], "caution": "Some of these results are doubtful; see the notes after them.", "structure": {"free_layer": {"layer_group_in_its_standard_setting": "p2/m11", "cell": {"a": 3.898, "b": 6.4, "gamma": 90.0}, "columns": ["element", "x", "y", "height_Å", "moment_within_its_sphere_μB"], "atoms": [["Cr", 0.0, 0.0, 0.0, 2.88], ["U", 0.5, 0.5, 0.0, 1.45], ["Se", 0.0, 0.3143, -1.569, -0.12], ["Se", 0.5, 0.8572, -1.452, -0.16], ["Se", 0.5, 0.1428, 1.452, -0.16], ["Se", 0.0, 0.6857, 1.569, -0.12]], "relaxed_in": "r²SCAN+rVV10"}, "bulk_crystal": {"cell": {"a": 6.4, "b": 3.898, "c": 6.141, "beta": 90.47}, "sites": [["Cr", "1a", 0, 0, 0], ["U", "1e", 0.5, 0.5, 0], ["Se", "2m", 0.3124, 0, 0.744], ["Se", "2n", 0.1446, 0.5, 0.236]], "relaxed_in": "r²SCAN+rVV10", "starting_structure": "a calculated one from the Alexandria database"}}, "values": {"exfoliation_energy_meV_per_Å2": 18.5, "exfoliation_energy_meV_per_atom": 77, "layer_band_gap_eV": 0.82, "layer_gap_is_direct": null, "layer_least_direct_gap_within_one_spin_eV": 0.82, "layer_least_direct_gap_at": "X", "layer_band_gap_hse06_eV": 1.57, "layer_band_gap_with_spin_orbit_eV": 0.57, "layer_ionisation_energy_eV": 6.26, "layer_electron_affinity_eV": 5.44, "layer_magnetic_order": "ferromagnetic", "layer_net_moment_μB_per_formula_unit": 4.0, "layer_thickness_between_outermost_nuclei_Å": 3.14, "layer_strain_when_freed_percent": 0.0, "layer_spacing_in_the_crystal_Å": 6.14, "shortest_contact_between_layers_Å": 3.75}, "ground_state": {"method": "r²SCAN+rVV10", "program": "dft", "energy_above_hull_meV_per_atom": 50, "magnetic_order": "antiferromagnetic", "kind_of_order_is_decided_in_this_method": false}, "notes_on_the_results": {"notes": ["The layer's gap comes out indirect, with its valence top at S and its conduction bottom at X, but by under 0.1 eV, too little for the method to settle.", "In HSE06, by the DFT code, at the same positions and without spin–orbit coupling, the layer's gap is 1.57 eV. That is from a start with the d or f orbitals filled another way, which ends 59 meV per atom below the usual start, with no atom moved. The crystal's gap in HSE06 is 1.29 eV.", "In the DFT code's r²SCAN+rVV10, the layer's gap is 0.57 eV with spin–orbit coupling and 0.82 eV without. The run with the coupling was started with the spins along the layer's normal.", "The layer keeps about the crystal's gap, which suggests that its f electrons fill the same orbitals. If they don't, the exfoliation energy may be far off.", "The remaining notes are on the crystal's structure and ground state.", "The magnetic order is undecided, since the lowest states are too close to rank with confidence.", "The gap depends on the order: in r²SCAN+rVV10 and on the same k-points, another state, with a net moment of 4.0 μB per formula unit, has a gap that is 0.08 eV narrower."]}, "run_times": {"this_property": ["r²SCAN+rVV10 single point, 9 runs (spin-polarised): from 27 s (6 atoms, 40 k-points, cell with vacuum) to 4.9 min (12 atoms, 120 k-points) on 4 vCPUs, summing to 17 min.", "r²SCAN+rVV10 single point (12 atoms, 120 k-points, spin-polarised): 46 s on 16 vCPUs (AMD EPYC).", "r²SCAN+rVV10 relaxation in a fixed cell, 3 runs (6 atoms, 40 k-points, spin-polarised, cell with vacuum): from 27 s (4 steps) to 85 s (5 steps) on 4 vCPUs (Intel Xeon), summing to 2.5 min.", "r²SCAN+rVV10 single point with band energies, 5 runs (6 atoms, spin-polarised): from 11 s (40 k-points, bands at 20 k-points, cell with vacuum) to 22 s (40 k-points, bands at 108 k-points, cell with vacuum) on 16 vCPUs (AMD EPYC), summing to 74 s.", "HSE06 single point with band energies, 4 runs (spin-polarised): from 6.8 min (6 atoms, 18 k-points, bands at 6 k-points, cell with vacuum) to 41 min (12 atoms, 30 k-points, bands at 7 k-points) on 16 vCPUs (AMD EPYC), summing to 75 min.", "PBEsol+U single point, 15 runs (8 k-points, spin-polarised): from 10 s (6 atoms, cell with vacuum) to 2.6 min (12 atoms) on 4 vCPUs, summing to 7.0 min.", "PBEsol+U search for the lowest filling of the orbitals, 2 runs (8 k-points, spin-polarised, light settings): 38 s (6 atoms, cell with vacuum) and 80 s (12 atoms) on 4 vCPUs.", "r²SCAN+rVV10+SOC single point with band energies, 2 runs (6 atoms, 30 k-points): 21 s (bands at 18 k-points) and 27 s (with a search for the band edges over many further k-points) on 16 vCPUs (AMD EPYC).", "Together these used 23 vCPU-hours."]}}